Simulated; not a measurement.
{"formula": "CsNdGeI6", "space_group": "P312", "property": "effective masses", "method": {"name": "r²SCAN+rVV10 without spin–orbit coupling or phonons, as the bare bands' conductivity masses, averaged over each edge's carriers at 300 K", "program": "Our DFT code and BoltzTraP2 26.3.1"}, "notes": ["A carrier's mass is the harmonic mean over directions.", "The distance to the next band is the least at one k-point, among the states within 0.1 eV of the edge.", "Spin–orbit coupling on its heavy atoms can change the masses markedly.", "Real 4f levels, which are left out, can lie within the gap, and then take the place of a band edge.", "Coordinates of k are in the reciprocal axes of the conventional cell.", "The remaining notes are on the crystal's structure and ground state.", "Nd is calculated as trivalent, with its 4f electrons held in the core, so their moment and levels are left out. Its PAW file is pslibrary's, regenerated with an added f projector that was set by agreement with VASP.", "The gap in r²SCAN+rVV10 is usually too narrow, but the 4f levels that are left out, above all Pr's and Tb's, can really lie inside a wide gap, and make the real one narrower still.", "With spin–orbit coupling a gap in r²SCAN+rVV10 is usually too narrow, so it needn't be nearer the real one than the gap without.", "The ground state's values with spin–orbit coupling are our DFT code's without it, plus the changes that VASP finds in r²SCAN, since our DFT code can't add it with our PAW files that hold 4f electrons in the core."], "caution": "Some of these results are doubtful; see the notes after them.", "values": {"electron_mass_mₑ": 2.4, "electron_masses_by_direction_mₑ": {"in the ab plane": 1.8, "along c": 6.5}, "electron_density_of_states_mass_mₑ": 3.0, "effective_density_of_conduction_states_at_300_K_per_cm3": 1.3e+20, "conduction_bottom_at": "near k = (0.67, −0.33, 0.27)", "distance_to_the_next_conduction_band_eV": 0.21, "hole_mass_mₑ": 4.2, "hole_masses_by_direction_mₑ": {"in the ab plane": 3.6, "along c": 5.9}, "hole_density_of_states_mass_mₑ": 4.7, "effective_density_of_valence_states_at_300_K_per_cm3": 2.5e+20, "valence_top_at": "near k = (0.67, −0.33, 0.41)", "distance_to_the_next_valence_band_eV": 0.5}, "structure": {"cell": {"a": 7.951, "c": 7.956}, "sites": [["Cs", "1a", 0, 0, 0], ["Nd", "1d", "1/3", "2/3", 0.5], ["Ge", "1f", "2/3", "1/3", 0.5], ["I", "6l", 0.3884, 0.0109, 0.2742]], "relaxed_in": "r²SCAN+rVV10", "starting_structure": "a calculated one from the Alexandria database"}, "ground_state": {"method": "r²SCAN+rVV10", "program": "our DFT code", "energy_above_hull_meV_per_atom": 63, "magnetic_order_without_4f_moments": "none"}, "notes_on_the_results": {"notes": ["The remaining notes are on the crystal's structure and ground state.", "The ground state's band edges weren't searched for again with spin–orbit coupling, so its gap with that may be too wide."], "on_the_method": {"known_error": "We have no test on bands as narrow as its holes', whose masses depend strongly on the functional, and whose real carriers often hop as small polarons."}}, "run_times": {"this_property": ["Our DFT code, r²SCAN+rVV10 single point with band energies, 2 runs (9 atoms, 3×3×3 k-mesh): 18 s (bands at 2 k-points) and 41 s (bands at 24 k-points) on 4 vCPUs (Intel Xeon).", "Our DFT code, r²SCAN+rVV10 single point with band energies, 4 runs (9 atoms, 3×3×3 k-mesh): from 9 s (bands at 73 k-points) to 32 s (bands at 138 k-points) on 16 vCPUs, summing to 83 s.", "BoltzTraP2, band interpolation and Boltzmann transport (9 atoms, 4 bands, 211 irreducible k-points): 3 s on 4 vCPUs (Intel Xeon).", "Together these used 26 vCPU-minutes."]}}